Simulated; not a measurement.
{"title": "On Mo(110) with an adatom, one Mo atom takes 3 HCOO", "sort": "ligands on a metal's adatom", "process": "A model of a step in thermal atomic layer etching. Materials and reagents are varied systematically, so this pair needn't be a known or workable etch.", "surface": "Mo(110) with an adatom. The reacting atom is the added Mo. It starts with 4 Mo as neighbours.", "notation": "Each energy is that of its equation's right side less the left, so it's negative where energy is released. What isn't in square brackets is a gas.", "series": [{"series": "On metals with an adatom, a metal atom takes 3 HCOO", "what_changes": "the surface", "here": "Mo(110) with an adatom"}, {"series": "On Mo(110) with an adatom, one Mo atom takes 3 of an anionic ligand", "what_changes": "the ligand", "here": "HCOO"}, {"series": "On Mo(110) with an adatom, one Mo atom takes one HCOO after another", "what_changes": "their number", "here": 3}], "method": {"slab": "The slab was cut from the crystal at r²SCAN+rVV10's lattice, with 3 atomic layers, of which the lowest is held at the bulk's places. One further atom sits where the crystal would go on. For this record DFT relaxed all but the 25 held atoms of the slab's 76 (Mo₇₆), in a periodic cell of 15.72 by 13.61 Å at 55° (1.75 nm²) that is 25 Å high.", "dft": "Plane-wave PAW DFT in our DFT code, with a cutoff of 570 eV (around which the plane waves fade out), a 3×3 mesh of k-points centred on Γ, Gaussian smearing of 0.1 eV and a dipole correction. Each gas is one molecule in a box, at the same cutoff. Structures were converged on r²SCAN+rVV10's own forces, to 0.03 eV/Å unless a doubt says otherwise, by our optimiser, in which a learned potential only chooses the next point. Each energy is then a single point with a search for lower electronic states, magnetic ones included. The values in rev-vdW-DF2 and RPBE are such single points on r²SCAN+rVV10's structures, and not those methods' own minima or saddles. RPBE has no dispersion term, so can put a state that dispersion binds, as it does a large adsorbed molecule, far too high.", "search": "Each changed surface was searched with the potential PET-MAD-S 1.6, learned from r²SCAN without spin, with D3(BJ) added, in 144 to 240 relaxations from random starts, short hot dynamics and ligands placed anew. The lowest forms were then annealed and ranked again by a second learned potential, for further starts. Only forms in which every ligand is whole and bonded to the reacting atom, and no other metal atom has moved by over 1.6 Å, were counted. Each ligand also had to be no more than 0.3 Å further from the adatom than from the terrace. Molecules' shapes and spins were searched with the learned potential OrbMol-v2. DFT relaxed the lowest one or few of each, and its own lowest is given. A lower form may exist.", "crystal": "The bulk crystal is Mo in the space group Im-3m, relaxed in r²SCAN+rVV10, with a 21×21×21 mesh of k-points."}, "known_errors": ["This sort of step hasn't been checked against measurements on surfaces.", "A search with twice the effort and another seed led DFT to a form of one of the changed surfaces over 0.1 eV lower in 11 of 46 repeated cases (by up to 1.33 eV). Those repeats were made without any deeper search. On halides, slabs with 1.5 to 2.1 times the atoms changed 12 cases' energies by 0.076 eV on average (2.1% of their mean size), and by at most 0.22. VASP, on the same structures and where it found the same total moments, changed 26 cases' energies by 0.035 eV on average (1.3% of their mean size), and by at most 0.18. A finer k-mesh changed 24 cases' energies by 0.007 eV on average (0.2% of their mean size), and by at most 0.08.", "Molecules and crystals passed our check of the changes between like cases, against measured or tabulated enthalpies, which include the vibrations that these energies lack. r²SCAN+rVV10's mean errors, with their shares of the enthalpies' mean size, were 0.17 eV (5%) for 19 sublimations of halides, 0.10 eV (9%) for 13 gaseous dimers and adducts, 0.31 eV (33%) for 9 gas reactions that each exchange two to four F for Cl (half of it from InF₃ alone) and 0.33 eV (35%) for 4 reactions that form gaseous acetylacetonates. In the first two groups its values mostly lie above the enthalpies. On r²SCAN+rVV10's structures the four shares were 4, 8, 50 and 52% in HSE06-D3(BJ); 11, 10, 39 and 46% in rev-vdW-DF2; 43, 42, 41 and 53% in RPBE; 4, 5, 35 and 24% in ωB97M-V.", "Energies are electronic ones, extrapolated to no smearing, with no zero-point, thermal or entropy terms and no spin–orbit coupling. They hold for this slab and coverage, and the slab's size wasn't varied for this case.", "These are differences between minima. No barrier was calculated, nor any decomposition of the ligands, and each gas is the one written molecule, though some would condense or form larger ones."], "values": [{"quantity": "energy to take up the last ligand from its acid", "definition": "[the surface with 2 HCOO on its Mo atom] + HCOOH → [the surface with 3 HCOO on its Mo atom] + 0.5 H₂", "eV": {"r²SCAN+rVV10": -1.82, "rev-vdW-DF2": -1.6, "RPBE": -0.74}, "agreement": "The 2 methods with dispersion agree on the sign, and span 0.22 eV, or 12% of r²SCAN+rVV10's value. RPBE, without dispersion, has the same sign as r²SCAN+rVV10."}, {"quantity": "energy for the atom to leave with its ligands", "definition": "[the surface with 3 HCOO on its Mo atom] → [the surface without its Mo atom] + Mo(HCOO)₃", "eV": {"r²SCAN+rVV10": 6.28, "rev-vdW-DF2": 6.3, "RPBE": 3.64}, "agreement": "The 2 methods with dispersion agree on the sign, and span 0.02 eV, or 0% of r²SCAN+rVV10's value. RPBE, without dispersion, has the same sign as r²SCAN+rVV10."}, {"quantity": "energy of the whole removal from this site", "definition": "[the starting surface] + 3 HCOOH → [the surface without its Mo atom] + Mo(HCOO)₃ + 1.5 H₂", "eV": {"r²SCAN+rVV10": -0.52, "rev-vdW-DF2": 0.19, "RPBE": 0.23}, "agreement": "The 2 methods with dispersion disagree on the sign, and span 0.71 eV, or 137% of r²SCAN+rVV10's value. RPBE, without dispersion, has the opposite sign to r²SCAN+rVV10."}, {"quantity": "energy of the whole removal from the bulk crystal", "definition": "[one Mo atom's share of the bulk crystal] + 3 HCOOH → Mo(HCOO)₃ + 1.5 H₂", "eV": {"r²SCAN+rVV10": 0.42, "rev-vdW-DF2": 1.07, "RPBE": 1.0}, "agreement": "The 2 methods with dispersion agree on the sign, and span 0.65 eV, or 155% of r²SCAN+rVV10's value. RPBE, without dispersion, has the same sign as r²SCAN+rVV10."}], "notes": ["In the search for the surface with 2 HCOO on its Mo atom, the learned potential met a form 0.82 eV below its own lowest, in which a ligand broke up or bonded to another atom than a metal's, and which DFT didn't calculate. That form was passed over, so the state may be metastable.", "In the surface with 2 HCOO on its Mo atom one HCOO has a Bader charge of -1.4, so the surface has reduced it, and it's no longer a plain singly charged anion.", "In the search for the surface with 3 HCOO on its Mo atom, the learned potential met a form 1.28 eV below its own lowest, in which a ligand broke up or bonded to another atom than a metal's, and which DFT didn't calculate. That form was passed over, so the state may be metastable.", "In the surface with 3 HCOO on its Mo atom one HCOO has a Bader charge of -1.4, so the surface has reduced it, and it's no longer a plain singly charged anion."], "states": {"about": "All of these are r²SCAN+rVV10's, unless a key names another method. An atom's number is its place in the cell, and a bonded neighbour is any atom within about 1.3 times the sum of the covalent radii. Atoms' moments are Hirshfeld's. Where a molecule has no bound empty level, its LUMO is a state of its box. A d band's centre is taken from 10 eV below the Fermi level to 5 eV above. The dipole is the whole cell's, and is positive where its positive end is on top. Numbers differ from state to state. Positions are those of the reacting atom, its ligands and their bonded neighbours, or of the atoms around a vacancy, with the vacuum along +z.", "each": [{"state": "the starting surface", "formula": "Mo₇₆", "bonded_neighbours_Å": {"Mo76": "Mo63 2.39, Mo64 2.39, Mo68 2.76, Mo59 2.76"}, "bonds_that_tie_it_to_the_surface_Å": {"Mo76": [2.39, 2.39, 2.76, 2.76]}, "bader_charges_e": {"Mo76": -0.08}, "work_function_eV": 4.55, "d_band_centres_from_the_fermi_level_eV": {"Mo76": -0.06}, "dipole_e_Å": 0.25, "positions_Å": "Mo59 11.00 2.27 10.39; Mo63 9.42 4.45 10.30; Mo64 12.59 4.45 10.30; Mo68 11.00 6.63 10.39; Mo76 11.00 4.45 12.09"}, {"state": "the surface with 2 HCOO on its Mo atom", "formula": "Mo₇₆C₂H₂O₄", "other_starts_relaxed_by_dft_lie_higher_by_eV": [0.11, 0.17, 0.21], "bonded_neighbours_Å": {"Mo76": "O81 2.08, O79 2.08, Mo64 2.35, Mo63 2.52, Mo68 2.88, Mo59 2.88"}, "bonds_that_tie_it_to_the_surface_Å": {"Mo76": [2.35, 2.52, 2.88, 2.88]}, "ligands'_bonds_to_metal_atoms_Å": ["HCOO: O77–Mo69 1.98, C78–Mo68 2.44, C78–Mo69 2.43, C78–Mo73 2.54, O79–Mo68 2.12, O79–Mo76 2.08", "HCOO: O81–Mo59 2.12, O81–Mo76 2.08, C82–Mo55 2.54, C82–Mo59 2.44, C82–Mo60 2.43, O83–Mo60 1.98"], "rise_from_its_starting_place_Å": 0.03, "bader_charges_e": {"Mo76": 0.67, "O77": -1.12, "O79": -1.15, "O81": -1.15, "O83": -1.12, "sum over the ligands": -2.77}, "work_function_eV": 4.69, "d_band_centres_from_the_fermi_level_eV": {"Mo76": -0.21}, "dipole_e_Å": 0.1}, {"state": "the surface with 3 HCOO on its Mo atom", "formula": "Mo₇₆C₃H₃O₆", "other_starts_relaxed_by_dft_lie_higher_by_eV": [0.01, 0.02, 0.11, 0.17], "bonded_neighbours_Å": {"Mo76": "O77 2.03, O83 2.12, O87 2.12, Mo63 2.31, Mo64 2.72, Mo59 2.83, Mo68 3.01"}, "bonds_that_tie_it_to_the_surface_Å": {"Mo76": [2.31, 2.72, 2.83, 3.01]}, "ligands'_bonds_to_metal_atoms_Å": ["HCOO: O77–Mo59 2.17, O77–Mo76 2.03, C78–Mo54 2.31, C78–Mo59 2.45, O79–Mo54 2.16, O79–Mo58 2.19", "HCOO: O81–Mo64 2.25, O81–Mo69 2.08, C82–Mo68 2.30, O83–Mo68 2.09, O83–Mo76 2.12", "HCOO: O85–Mo67 2.09, O87–Mo76 2.12"], "rise_from_its_starting_place_Å": 0.08, "bader_charges_e": {"Mo76": 1.0, "O77": -1.2, "O79": -1.17, "O81": -1.15, "O83": -1.14, "O85": -1.26, "O87": -1.23, "sum over the ligands": -3.46}, "work_function_eV": 4.4, "d_band_centres_from_the_fermi_level_eV": {"Mo76": -0.22}, "dipole_e_Å": 0.38, "positions_Å": "Mo54 9.38 -0.01 10.43; Mo58 7.84 2.27 10.37; Mo59 11.07 2.17 10.43; Mo63 9.36 4.47 10.22; Mo64 12.64 4.44 10.39; Mo67 7.83 6.69 10.49; Mo68 10.94 6.76 10.42; Mo69 14.21 6.72 10.32; Mo76 10.58 4.34 12.17; O77 10.55 2.34 12.53; C78 9.92 1.16 12.35; O79 8.59 1.14 12.08; H80 10.24 0.42 13.08; O81 13.35 5.84 11.99; C82 12.42 6.85 12.17; O83 11.16 6.35 12.46; H84 12.72 7.60 12.90; O85 7.84 6.51 12.57; C86 8.31 5.94 13.59; O87 9.21 5.05 13.63; H88 7.88 6.25 14.55"}, {"state": "HCOOH", "formula": "CH₂O₂", "bonded_neighbours_Å": {"H1": "O2 0.97"}, "bader_charges_e": {"H1": 0.59, "O4": -1.21}}, {"state": "H₂", "formula": "H₂", "bonded_neighbours_Å": {"H1": "H2 0.74"}, "bader_charges_e": {"H1": 0.0, "H2": 0.0}}, {"state": "the surface without its Mo atom", "formula": "Mo₇₅", "work_function_eV": 4.85, "dipole_e_Å": 0.0}, {"state": "Mo(HCOO)₃", "formula": "MoC₃H₃O₆", "other_starts_relaxed_by_dft_lie_higher_by_eV": [0.0, 0.0], "bonded_neighbours_Å": {"Mo1": "O10 2.14, O8 2.14, O4 2.14, O12 2.14, O2 2.14, O6 2.14, C11 2.48, C3 2.49, C7 2.49"}, "bader_charges_e": {"Mo1": 1.95, "O2": -1.2, "O4": -1.2, "O6": -1.2, "O8": -1.2, "O10": -1.2, "O12": -1.2}, "moments_muB": {"molecule": 3.0, "Mo1": 2.6}, "homo_lumo_gap_eV": {"r²SCAN+rVV10": 2.96}, "positions_Å": "Mo1 8.02 7.78 9.59; O2 7.59 8.02 7.50; C3 7.35 6.78 7.41; O4 7.47 6.06 8.45; H5 7.06 6.34 6.45; O6 6.13 7.65 10.58; C7 6.71 7.29 11.64; O8 7.98 7.18 11.64; H9 6.14 7.06 12.54; O10 10.08 8.16 9.12; C11 10.00 9.28 9.71; O12 8.90 9.63 10.22; H13 10.87 9.94 9.76"}]}, "run_times": ["r²SCAN+rVV10 relaxation in our DFT code, with the learned potential PET-MAD choosing the steps, 10 runs (76 to 88 atoms): 564 to 3,392 s each on 32 vCPUs (AMD EPYC, Intel Xeon).", "r²SCAN+rVV10 single point in our DFT code, with a search for lower electronic states, 10 runs (76 to 88 atoms): 619 to 2,781 s each on 32 vCPUs (AMD EPYC, Intel Xeon).", "rev-vdW-DF2 single point in our DFT code, with a search for lower electronic states, 2 runs (75 to 76 atoms): 564 to 715 s each on 16 vCPUs (AMD EPYC).", "RPBE single point in our DFT code, with a search for lower electronic states, 2 runs (75 to 76 atoms): 452 to 505 s each on 16 vCPUs (AMD EPYC, Intel Xeon).", "search for low forms with the learned potential PET-MAD and D3(BJ), 4 runs (75 to 88 atoms): 1,079 to 2,295 s each on 16 vCPUs (AMD EPYC).", "anneals by molecular dynamics, and relaxations with a learned potential, and not DFT, 3 runs (75 to 88 atoms): 107 to 124 s each on one shared H100.", "rev-vdW-DF2 single point in our DFT code, with a search for lower electronic states, 2 runs (84 to 88 atoms): 266 to 573 s each on 32 vCPUs (AMD EPYC, Intel Xeon).", "RPBE single point in our DFT code, with a search for lower electronic states, 2 runs (84 to 88 atoms): 242 to 243 s each on 32 vCPUs (AMD EPYC).", "search for a molecule's low forms with the learned potential OrbMol-v2, 3 runs (2 to 13 atoms): 11 to 67 s each on 8 vCPUs (AMD EPYC).", "r²SCAN+rVV10 relaxation of a molecule in our DFT code, with the learned potential OrbMol-v2 choosing the steps, 5 runs (2 to 13 atoms): 10 to 512 s each on 16 vCPUs (AMD EPYC).", "r²SCAN+rVV10 single point of a molecule in our DFT code, with a search for lower electronic states, 2 runs (2 to 5 atoms): 37 to 40 s each on 8 vCPUs (AMD EPYC).", "rev-vdW-DF2 single point of a molecule in our DFT code, with a search for lower electronic states, 2 runs (2 to 5 atoms): 16 to 21 s each on 8 vCPUs (AMD EPYC).", "RPBE single point of a molecule in our DFT code, with a search for lower electronic states, 2 runs (2 to 5 atoms): 8 to 13 s each on 8 vCPUs (AMD EPYC).", "r²SCAN+rVV10 relaxation in our DFT code, with the learned potential PET-MAD choosing the steps (75 atoms): 216 s on 16 vCPUs (AMD EPYC).", "r²SCAN+rVV10 single point in our DFT code, with a search for lower electronic states (75 atoms): 1,522 s on 16 vCPUs (Intel Xeon).", "r²SCAN+rVV10 single point of a molecule in our DFT code, with a search for lower electronic states, 3 runs (13 atoms): 90 to 118 s each on 16 vCPUs (AMD EPYC).", "rev-vdW-DF2 single point of a molecule in our DFT code, with a search for lower electronic states (13 atoms): 46 s on 16 vCPUs (AMD EPYC).", "RPBE single point of a molecule in our DFT code, with a search for lower electronic states (13 atoms): 38 s on 16 vCPUs (AMD EPYC).", "r²SCAN+rVV10 single point of the bulk crystal in our DFT code, with a search for lower electronic states (1 atoms): 14 s on 16 vCPUs (AMD EPYC).", "rev-vdW-DF2 single point of the bulk crystal in our DFT code, with a search for lower electronic states (1 atoms): 10 s on 16 vCPUs (AMD EPYC).", "RPBE single point of the bulk crystal in our DFT code, with a search for lower electronic states (1 atoms): 9 s on 16 vCPUs (AMD EPYC)."]}